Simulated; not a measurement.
{"formula": "CaTa2Al4", "space_group": "I4/mmm", "property": "relaxed structure and formation energy", "method": {"name": "r²SCAN", "program": "dft", "known_error": "On alloys and other crystals with few anions or none in our tests, it missed measured formation enthalpies by 0.05 eV per atom and volumes by 1.5% on average. Its competing phases and elements may have used any of our builds. Put on one zero, their energies agreed within 0.13 meV per atom in nine of ten, but about one magnetic run in fifty ended in another state."}, "notes": ["A learned potential took the relaxation's first steps, and DFT finished it. No distortion of lower symmetry was looked for, except any that an order of spins or orbitals brings, so the crystal may be unstable against one.", "The values with spin–orbit coupling rest on a further run, with no atom moved. All the others leave it out.", "The hull is built from a list of measured and predicted phases of these elements, in the same method. Most of those were relaxed by a learned potential and then loosely by DFT, which in a few left the potential's cell as it was.", "In our tests the cohesive energies of 22 transition metals missed by 0.4 eV per atom on average, and a compound carries its elements' errors in proportion.", "The states at the Fermi level are averaged over about 0.1 eV.", "The formation energy is relative to fcc Ca, bcc Ta and fcc Al.", "Our list of phases has no other structure of this formula, so none was compared."], "values": {"formation_energy_eV_per_atom": -0.274, "energy_above_hull_meV_per_atom": 69, "cohesive_energy_eV_per_atom": 4.9, "band_gap_eV": 0.0, "states_at_fermi_level_per_eV_per_atom": 0.55, "unenhanced_sommerfeld_coefficient_mJ_per_K2_per_mol_of_atoms": 1.29, "density_g_per_cm3": 6.47, "volume_Å3_per_atom": 18.69, "magnetic_order": "none", "formation_energy_with_spin_orbit_eV_per_atom": -0.276, "band_gap_with_spin_orbit_eV": 0.0, "states_at_fermi_level_with_spin_orbit_per_eV_per_atom": 0.54, "dimensions_of_bonding": 3, "is_polar": false, "nearest_neighbours_Å": {"Ta–Ta": 2.72, "Al–Al": 2.76, "Ca–Al": 2.95}, "neighbours": {"Ca": "12 Al (4 at 2.95 and 8 at 3.35 Å)", "Ta": "2 Ta at 2.72 Å and 8 Al at 2.85 Å", "Al": "4 Al (2 at 2.76 and 2 at 2.90 Å), 4 Ta at 2.85 Å and 3 Ca (1 at 2.95 and 2 at 3.35 Å)"}, "shortest_distances_of_other_pairs_Å": {"Ca–Ta": 3.73}, "lowest_mixture_of_other_formulas": [{"formula": "CaAl2", "space_group": "Fd-3m", "share_of_atoms": 0.429, "formation_energy_eV_per_atom": -0.363, "structure_is_from": "the Materials Project"}, {"formula": "Ta2Al", "space_group": "P4_2/mnm", "share_of_atoms": 0.343, "formation_energy_eV_per_atom": -0.302, "structure_is_from": "the Materials Project"}, {"formula": "TaAl3", "space_group": "I4/mmm", "share_of_atoms": 0.229, "formation_energy_eV_per_atom": -0.369, "structure_is_from": "the Materials Project"}], "energy_above_that_mixture_meV_per_atom": 69}, "structure": {"cell": {"a": 6.936, "c": 5.44}, "sites": [["Ca", "2a", 0, 0, 0], ["Ta", "4d", 0, 0.5, 0.25], ["Al", "8h", 0.301, 0.301, 0]], "relaxed_in": "r²SCAN", "before_relaxation": {"source": "a calculated one from the Alexandria database", "space_group": "I4/mmm", "cell": {"a": 6.966, "c": 5.455}, "sites": [["Ca", "2a", 0, 0, 0], ["Ta", "4d", 0, 0.5, 0.25], ["Al", "8h", 0.3013, 0.3013, 0]]}}, "notes_on_the_results": {"notes": ["No lower state came from starting with parallel or opposed spins. The first, coarse run had moments, which died in the relaxation."]}, "run_times": {"relaxation_and_ground_state": ["The learned potential PET-MAD, first guess at the structure, which DFT may not use (7 atoms): 12 s on 4 vCPUs (AMD EPYC).", "r²SCAN single point, 9 runs: from 5 s (7 atoms, 96 k-points, spin-polarised) to 12 s (14 atoms, 128 k-points, spin-polarised, light settings) on 4 vCPUs (AMD EPYC), summing to 72 s.", "r²SCAN single point (14 atoms, 128 k-points, spin-polarised, light settings): 7 s on 16 vCPUs (AMD EPYC).", "r²SCAN relaxation, 2 runs (7 atoms, 7×7×7 k-mesh, spin-polarised, 5 steps): 7 s each on 16 vCPUs (AMD EPYC).", "r²SCAN single point with band energies (7 atoms, 7×7×7 k-mesh, bands at 150 k-points): 5 s on 4 vCPUs (AMD EPYC).", "r²SCAN single point with density of states (7 atoms, 6×6×6 k-mesh, 12×12×12 k-mesh for the density of states): 10 s on 4 vCPUs (AMD EPYC).", "r²SCAN+SOC single point with density of states (7 atoms, 6×6×6 k-mesh, 12×12×12 k-mesh for the density of states): 11 s on 16 vCPUs (Intel Xeon).", "Together these used 15 vCPU-minutes."]}}